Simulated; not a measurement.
{"formula": "FrKSnO3", "space_group": "C2/c", "property": "relaxed structure and formation energy", "method": {"name": "r²SCAN", "program": "dft", "known_error": "On oxides and halides in our tests, it missed measured formation enthalpies by 0.07 eV per atom and volumes by 1% on average."}, "notes": ["A learned potential took the relaxation's first steps, and DFT finished it. No distortion of lower symmetry was looked for, except any that an order of spins or orbitals brings, so the crystal may be unstable against one.", "The values with spin–orbit coupling rest on a further run, with no atom moved. All the others leave it out.", "The hull is built from a list of measured and predicted phases of these elements, in the same method. Most of those were relaxed by a learned potential and then loosely by DFT, which in a few left the potential's cell as it was.", "A label such as O1 counts that element's sites, in the structure's order.", "Our list of phases has no other structure of this formula, so none was compared.", "Nearly all the compounds of Fr from which the hull is built are copies of like elements' compounds, so a missing competing phase is likelier than usual.", "Francium has no stable isotope, so this crystal is radioactive.", "The gap in r²SCAN is typically 20 to 30% too narrow, by our tests."], "structure": {"cell": {"a": 6.497, "b": 12.583, "c": 5.913, "beta": 96.19}, "sites": [["Fr", "4e", 0, 0.2394, 0.25], ["K", "4e", 0, 0.9144, 0.25], ["Sn", "4e", 0, 0.5494, 0.25], ["O", "4e", 0, 0.7037, 0.25], ["O", "8f", 0.2004, 0.479, 0.4955]], "relaxed_in": "r²SCAN", "before_relaxation": {"source": "a guess, made by putting other elements into another crystal's structure, with its cell estimated from like compounds, by learned potentials and a fit to DFT's volumes", "space_group": "C2/c", "cell": {"a": 6.514, "b": 12.728, "c": 5.914, "beta": 97.51}, "sites": [["Fr", "4e", 0, 0.2421, 0.25], ["K", "4e", 0, 0.9136, 0.25], ["Sn", "4e", 0, 0.5506, 0.25], ["O", "4e", 0, 0.7051, 0.25], ["O", "8f", 0.2004, 0.4731, 0.4933]]}}, "values": {"formation_energy_eV_per_atom": -1.748, "energy_above_hull_meV_per_atom": 0, "band_gap_eV": 2.51, "gap_is_direct": false, "least_direct_gap_eV": 2.54, "density_g_per_cm3": 5.93, "volume_Å3_per_atom": 20.03, "magnetic_order": "none", "formation_energy_with_spin_orbit_eV_per_atom": -1.746, "band_gap_with_spin_orbit_eV": 2.44, "least_direct_gap_with_spin_orbit_eV": 2.44, "dimensions_of_bonding": 3, "is_polar": false, "nearest_neighbours_Å": {"Sn–O": 1.94, "K–O": 2.65, "Fr–O": 3.04}, "neighbours": {"Fr": "8 O at 3.04 to 3.60 Å and 2 K at 3.53 Å [4 more O at 4.12 to 4.15 Å]", "K": "5 O (1 at 2.65, 2 at 2.68 and 2 at 2.69 Å)", "Sn": "5 O (1 at 1.94, 2 at 2.04 and 2 at 2.12 Å)", "O1": "1 Sn at 1.94 Å, 1 K at 2.65 Å and 4 Fr (2 at 3.04 and 2 at 3.28 Å)", "O2": "2 Sn at 2.04 and 2.12 Å (101° apart), 2 K at 2.68 and 2.69 Å and 2 Fr at 3.53 and 3.60 Å"}, "shortest_distances_of_other_pairs_Å": {"Sn–Sn": 3.21, "K–K": 3.66, "K–Sn": 3.67, "Fr–Sn": 3.9}, "lowest_mixture_of_other_formulas": [{"formula": "Fr2SnO3", "space_group": "Cmcm", "share_of_atoms": 0.5, "formation_energy_eV_per_atom": -1.678, "structure_is_by_analogy": true}, {"formula": "K2SnO3", "space_group": "Pnma", "share_of_atoms": 0.5, "formation_energy_eV_per_atom": -1.781, "structure_is_from": "the Materials Project"}], "energy_above_that_mixture_meV_per_atom": -19}, "notes_on_the_results": {"notes": ["Through its 5 O, Sn shares edges with 2 Sn. That count leaves out Fr and K.", "The formation energy is relative to bcc Fr (a calculated form, as the solid has never been made), bcc K, grey Sn and O₂ molecules.", "The relaxed crystal is itself among the listed phases, one built by analogy with a form of CsKSnO₃.", "No moments survive from a start with parallel spins.", "The band gap is indirect, from the zone-boundary point k = (0, 1, 0) to Γ. The least direct gap lies at Γ. Here k is in the reciprocal axes of the conventional cell."]}, "run_times": {"relaxation_and_ground_state": ["The learned potential PET-MAD, first guess at the structure, which DFT may not use (12 atoms): 13 s on 4 vCPUs (AMD EPYC).", "r²SCAN single point, 3 runs (12 atoms): from 18 s (36 k-points) to 66 s (45 k-points, spin-polarised) on 4 vCPUs (Intel Xeon), summing to 2.1 min.", "r²SCAN relaxation (12 atoms, 45 k-points, 6 steps): 75 s on 4 vCPUs (Intel Xeon).", "r²SCAN single point with band energies (12 atoms, 45 k-points, bands at 97 k-points): 14 s on 16 vCPUs (Intel Xeon).", "r²SCAN single point with band energies (12 atoms, 45 k-points, bands at 19 k-points): 23 s on 4 vCPUs (Intel Xeon).", "r²SCAN+SOC single point with band energies (12 atoms, 36 k-points, bands at 12 k-points): 20 s on 16 vCPUs (AMD EPYC).", "Together these used 25 vCPU-minutes."]}}